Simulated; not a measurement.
{"formula": "CsAgPS3", "space_group": "C2/m", "property": "Bader charges", "method": {"name": "r²SCAN+rVV10, with Bader's analysis of the density", "program": "our DFT code", "known_error": "In our tests on over 100 crystals, our DFT code's and VASP's mean charges of an element differed by 0.01 e in the median, and by about 0.3 e at most, in perchlorates, where our DFT code's match a calculation with all the electrons."}, "notes": ["Sites are numbered by element in the order of the structure's list, and are given only where an element's atoms differ by 0.05 e or more.", "A Bader charge is not an oxidation state: in a salt it's usually smaller, and in an alloy it also counts how the atoms share the space.", "Our own script averages the atoms' charges, and gives any maximum of the density on a bond between two like atoms of a non-metal or metalloid to those atoms.", "The remaining notes are on the crystal's structure and ground state.", "r²SCAN+rVV10 puts Cu's and Ag's filled d levels too high, so such a compound's gap is typically 0.6 to 1.1 eV too narrow, and can close."], "structure": {"cell": {"a": 12.477, "b": 7.081, "c": 7.942, "beta": 110.84}, "sites": [["Cs", "4i", 0.197, 0, 0.7226], ["Ag", "4g", 0, 0.2532, 0], ["P", "4i", 0.4792, 0, 0.3488], ["S", "4i", 0.3105, 0, 0.2185], ["S", "8j", 0.062, 0.2584, 0.317]], "relaxed_in": "r²SCAN+rVV10", "starting_structure": "a calculated one from the Open Quantum Materials Database"}, "values": {"mean_charges_e": {"Cs": 0.82, "Ag": 0.33, "P": 1.33, "S": -0.83}, "charges_of_unlike_sites_e": {"S1": -0.97, "S2": -0.76}, "mean_basin_volumes_Å3": {"Cs": 35.7, "Ag": 27.1, "P": 10.9, "S": 30.1}}, "ground_state": {"method": "r²SCAN+rVV10", "program": "our DFT code", "energy_above_hull_meV_per_atom": 27, "magnetic_order": "none"}, "notes_on_the_results": {"notes": ["The remaining notes are on the crystal's structure and ground state.", "The crystal lies 27 meV per atom above another structure of this formula, one built by analogy with a form of CsCuPS₃, in space group P2_1/c."]}, "run_times": {"this_property": ["Our DFT code, r²SCAN+rVV10 single point with Bader charges (12 atoms, 135 k-points): 10 s on 16 vCPUs (AMD EPYC)."]}}